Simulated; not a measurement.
{"formula": "NbO2", "space_group": "I4_1/a", "property": "refractive index and optical absorption", "method": {"name": "r²SCAN by independent particles, moved to HSE06's gap, without excitons, local fields, phonons or spin–orbit coupling", "program": "dft", "known_error": "In our tests on 54 crystals with direct gaps over 1.2 eV, it missed the refractive index measured below the gap by 3% on average, while Abbe numbers were about a quarter too high, and absorption near the edge was often only half the measured."}, "notes": ["The onsets share the error of HSE06's gap. In our tests on 150 semiconductors to which it gave 1 to 4 eV, HSE06 missed the measured gap by 0.3 eV on average, and was up to about 1 eV too narrow in ionic ones."], "caution": "Some of these results are doubtful; see the notes after them.", "structure": {"origin_choice": 2, "cell": {"a": 13.728, "c": 5.99}, "sites": [["Nb", "16f", 0.1139, 0.1244, 0.4736], ["Nb", "16f", 0.1251, 0.3845, 0.2206], ["O", "16f", 0.0127, 0.3742, 0.9897], ["O", "16f", 0.0259, 0.3757, 0.5032], ["O", "16f", 0.1251, 0.0129, 0.2572], ["O", "16f", 0.125, 0.0238, 0.7486]], "relaxed_in": "r²SCAN", "starting_structure": "a measured one from the Crystallography Open Database"}, "values": {"refractive_index_at_long_wavelengths": 2.89, "electronic_permittivity": 8.37, "refractive_index_at_589_nm": 2.82, "refractive_index_at_589_nm_by_polarisation": {"across c": 2.64, "along c": 3.3}, "birefringence_at_long_wavelengths": 0.283, "birefringence_at_589_nm": 0.666, "abbe_number": null, "onset_of_direct_absorption_at_1_per_μm_eV": 1.71, "onset_above_band_gap_eV": 0.21, "onset_of_direct_absorption_at_10_per_μm_eV": 1.83, "direct_absorption_at_589_nm_per_μm": 27, "efficiency_of_an_ideal_solar_cell_0.5_μm_thick_by_direct_absorption_percent": 24.8}, "measured": ["Measured: electronic permittivity 7.4 (low-temperature tetragonal, along c, 298 K, IR reflectance oscillator fit).", "Measured: electronic permittivity 7.2 (low-temperature phase (distorted rutile), in the basal plane, 298 K, IR reflectance oscillator fit)."], "ground_state": {"method": "r²SCAN", "program": "dft", "energy_above_hull_meV_per_atom": 0, "magnetic_order": "none"}, "notes_on_the_results": {"notes": ["Every transition is moved up by 0.85 eV, which makes the least direct gap 1.64 eV, as in HSE06. The band gap in HSE06 is 1.50 eV, and without phonons nothing is absorbed between the two.", "The transition across r²SCAN's least direct gap, at Γ, is forbidden or nearly so: its Kane energy 2|p|²/m is under 0.01 eV. No transition at that point up to 3.0 eV higher has a mean Kane energy of 1 eV.", "Up to 9 eV, the mean ε₂, smoothed, has peaks of 8.9 at 2.0 eV, 6.8 at 4.7 eV and 7.3 at 6.6 eV.", "Light of 589 nm lies above the direct gap, so the index there is the real part of a complex one, which we haven't tested and which can change fast with the wavelength. The mean index doesn't rise from 656 nm to 486, where it is 4.20 and 2.33, so it has no Abbe number.", "Sunlight (AM1.5G) offers 29.0 mA/cm² above the band gap of 1.50 eV, of which a film 500 nm thick on a mirror, with no reflection at its front, absorbs 22.5. With only the radiative loss of a perfect absorber with that gap, a film's efficiency would be 24.8%. That is as uncertain as the absorption near the edge.", "The shift exceeds the gap that it corrects, so the strength of the absorption near the edge is uncertain.", "The remaining notes are on the crystal's structure and ground state.", "At its size, the gap in r²SCAN is typically 20 to 40% too narrow, by our tests, and can be under half the real one."]}, "run_times": {"this_property": ["HSE06 single point with band energies, 2 runs (48 atoms, 24 k-points, bands at 1 k-point): 3.4 to 3.8 min each on 32 vCPUs (AMD EPYC).", "r²SCAN single point with independent-particle optics, 2 runs (48 atoms, 81 k-points): 52 s (1 k-point for the optics, 139 empty bands) and 60 min (208 empty bands) on 16 vCPUs (Intel Xeon).", "Together these used 20 vCPU-hours."]}}